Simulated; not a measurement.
{"formula": "LaPdSnGe", "space_group": "Cmcm", "property": "surface energy and work function", "of": {"face": "(0 1 0)", "termination": "Sn, with La at 1.38 Å beneath it as cut"}, "method": {"name": "r²SCAN on a slab", "program": "dft", "known_error": "In our r²SCAN tests, work functions were 0.2 eV too low on average and up to 0.7 (37 faces of 16 crystals), and five elements' mean surface energies within 21% of measurement; compounds' are untested."}, "notes": ["The surface stress is rough: in our test on one face of a metal, it went from 0.8 to 1.9 N/m with the mesh and the thickness.", "The cut breaks 19.4 La–Sn (3.75 Å) and 9.7 Sn–Sn (2.81 Å) bonds per nm², for the two new faces together.", "The slab is bare and stoichiometric. A learned potential (PET-OMat) chose its cut and starting positions, from which r²SCAN relaxed it, with its middle held. A reconstruction may have been missed, and no other thickness was tried.", "The values leave out spin–orbit coupling."], "values": {"surface_energy_J_per_m2": 1.16, "work_function_eV": 4.6, "tensile_surface_stress_averaged_over_directions_N_per_m": 1.3, "outer_atoms_move_out_from_slab_middle_A": {"Sn": -0.02}}, "structure": {"cell": {"a": 4.501, "b": 18.257, "c": 4.574}, "sites": [["La", "4c", 0, 0.12, 0.25], ["Pd", "4c", 0, 0.3118, 0.25], ["Sn", "4c", 0, 0.4554, 0.25], ["Ge", "4c", 0, 0.7485, 0.25]], "relaxed_in": "r²SCAN", "starting_structure": "a calculated one from the Open Quantum Materials Database", "slab": {"atoms": 16, "thickness_A": 18.3, "surface_cell": {"a": 4.5, "b": 4.57, "gamma": 90.0}}}, "ground_state": {"method": "r²SCAN", "program": "dft", "energy_above_hull_meV_per_atom": 17, "magnetic_order": "none"}, "run_times": {"this_property": ["The learned potential PET-OMat, first guess at the structure, which DFT may not use (8 atoms): 13 s on 4 vCPUs (AMD EPYC).", "The learned potential PET-OMat, screening and relaxations of candidate slabs, 3 runs (at most 112 atoms): from 31 s (1 face) to 3.2 min (14 faces) on 16 vCPUs, summing to 4.8 min.", "r²SCAN relaxation in a fixed cell, 3 runs (cell with vacuum): from 16 s (16 atoms, 64 k-points, 5 steps) to 1.7 min (32 atoms, 24 k-points, 6 steps) on 16 vCPUs, summing to 3.1 min.", "r²SCAN single point, 6 runs: from 12 s (8 atoms, 1,080 k-points) to 55 s (16 atoms, 144 k-points, cell with vacuum) on 16 vCPUs, summing to 3.6 min.", "Together these used 3.1 vCPU-hours.", "These runs were for 3 cuts of its faces together."]}}